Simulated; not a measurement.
{"formula": "(H3O)FeMo2O8·2H2O", "space_group": "P1", "property": "orbital make-up of the electronic states", "method": {"name": "r²SCAN+U+rVV10 (U = 2.5 eV on Fe and 2.7 eV on Mo), with Löwdin's projections of the states", "program": "our DFT code", "known_error": "In our tests on eleven compounds of Cr to Ni, VASP's U, which acts on other orbitals than our DFT code's, gave the d states 1 to 9 points more of the valence edge, in one made the lowest empty state another band's, and moved the d states' centre up by up to 0.4 eV and the anion's p down by up to 0.6 in the five where those were compared, while another choice of orbitals often changes a share by 10 to 60% of itself."}, "notes": ["Our DFT code projects the states on free atoms' orbitals, made orthogonal by Löwdin's method, and our own script averages over energy, so counts and shares are approximate.", "A shell's centre is the mean energy of the middle 80% of its filled states, over all its element's atoms, and its marks are the means around their 10% and 90% points. Its count includes its share of the bonds, so a formally empty shell has one too.", "What a shell has below the lowest energy that is counted, as in the 2s bands of N, O and F, is left out, so its count can be short.", "Energies are from the valence-band top, and states are counted down to −12 eV. A shell may have gaps between its marks, so its centre is a mean and needn't be a level. Weight in a distant band can pull a mark far out, and the centre too.", "The U lowers the filled states of the shell that it acts on and raises the empty ones, so these figures depend on its size.", "The shares of the highest filled and the lowest empty state are means over any states that are degenerate with them. Those within 0.3 eV can differ, since a flatter band nearby can outweigh that state.", "The rest of the states lies in shells that aren't named, such as most elements' outer s, or in no orbital, as between the atoms. Most metals' empty p shells aren't projected on, so their neighbours' counts and shares take in part of that weight.", "The remaining notes are on the crystal's structure and ground state.", "In our tests on oxides, the gap in r²SCAN with a U missed measured ones by 0.5 eV on average, and was about as often too wide as too narrow.", "r²SCAN+U+rVV10 can choose the wrong magnetic order, or give one to a crystal that really has none."], "values": {"filled_shells": {"Fe 3d": {"electrons_per_atom": 5.6, "centre_eV": -5.6, "lower_mark_eV": -6.9, "upper_mark_eV": -1.7}, "Mo 4d": {"electrons_per_atom": 3.4, "centre_eV": -3.55, "lower_mark_eV": -4.8, "upper_mark_eV": -2.5}, "O 2p": {"electrons_per_atom": 4.9, "centre_eV": -2.57, "lower_mark_eV": -6.6, "upper_mark_eV": -0.6}, "H 1s": {"electrons_per_atom": 0.4, "centre_eV": -7.4, "lower_mark_eV": -8.1, "upper_mark_eV": -4.2}}, "shares_within_0.3_eV_of_the_valence_band_top_percent": {"O 2p": 83, "Fe 3d": 13, "Mo 4d": 1, "the rest": 3}, "shares_within_0.3_eV_of_the_conduction_band_bottom_percent": {"Fe 3d": 86, "O 2p": 8, "Mo 4d": 5, "the rest": 1}, "shares_of_the_highest_filled_state_percent": {"O 2p": 84, "Fe 3d": 12, "Mo 4d": 1, "the rest": 3}, "shares_of_the_lowest_empty_state_percent": {"Fe 3d": 87, "O 2p": 6, "Mo 4d": 5, "H 1s": 1, "the rest": 1}}, "structure": {"cell": {"a": 5.695, "b": 5.866, "c": 7.895, "alpha": 96.28, "beta": 110.99, "gamma": 113.07}, "sites": [["Fe", "1a", 0.0159, 0.0141, -0.0005], ["Mo", "1a", 0.346, 0.9661, 0.7132], ["Mo", "1a", 0.704, 0.1073, 0.2995], ["O", "1a", 0.1116, 0.3604, 0.9172], ["O", "1a", 0.0926, 0.85, 0.8089], ["O", "1a", 0.1766, 0.8555, 0.4667], ["O", "1a", 0.429, 0.1828, 0.1742], ["O", "1a", 0.5091, 0.2965, 0.7853], ["O", "1a", 0.5309, 0.5262, 0.5123], ["O", "1a", 0.5536, 0.7769, 0.2768], ["O", "1a", 0.6176, 0.8589, 0.8011], ["O", "1a", 0.8657, 0.2925, 0.539], ["O", "1a", 0.9395, 0.1792, 0.1899], ["O", "1a", 0.941, 0.7022, 0.1003], ["H", "1a", -0.0259, 0.5679, 0.0446], ["H", "1a", 0.0359, 0.746, 0.2411], ["H", "1a", 0.3165, 0.4618, 0.9678], ["H", "1a", 0.5412, 0.6238, 0.4119], ["H", "1a", 0.5763, 0.647, 0.6342], ["H", "1a", 0.6684, 0.4549, 0.5399], ["H", "1a", 1.0316, 0.3408, 0.7793]], "relaxed_in": "r²SCAN+U+rVV10 (U = 2.5 eV on Fe and 2.7 eV on Mo)", "starting_structure": "a calculated one from the Alexandria database"}, "ground_state": {"method": "r²SCAN+U+rVV10", "program": "our DFT code", "energy_above_hull_meV_per_atom": 36, "magnetic_order": "antiferromagnetic"}, "run_times": {"this_property": ["Our DFT code, r²SCAN+U+rVV10 single point with density of states (42 atoms, 48 k-points, 504-point k-mesh for the density of states, spin-polarised): 11 min on 16 vCPUs (Intel Xeon)."]}}